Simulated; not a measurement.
{"formula": "C12H6Li2O4", "space_group": "P2_1/c", "property": "point defect", "of": {"defect": "S on O's site", "site": ["O", "4e", 0.0776, 0.0351, 0.6913]}, "method": {"name": "HSE06 supercell at one k-point, with the atoms held where r²SCAN+rVV10 left them after a search in PBEsol, and corrected for its size", "program": "VASP 6.6.1, with our DFT code for the band gap and the permittivities, and pydefect 0.10.1 for the correction"}, "notes": ["Charges from +2 to −2 were calculated, in a supercell of 96 atoms whose images lie 9.9 Å apart. There, at one mean-value k-point, away from Γ, VASP relaxed 15 defect structures with PBEsol, and then, with r²SCAN+rVV10, the best at each charge that the defect held. A relaxation stops, often at its first step in the second functional, once it is predicted to gain under 4 meV more in the first or 8 meV in the second, and that gain is counted. One that runs out of steps may have up to 50 meV left. The size correction (after Kumagai and Oba) uses a static permittivity of 3.3 to 5.7 by axis. Of two sites it is on the one that is lowest at a charge of 0, by 0.24 eV in PBEsol. Its other charges were started only there, and on another site its levels may differ.", "An electron that might trap itself beside it wasn't sought.", "The remaining notes are on the crystal's structure and ground state.", "The gap in r²SCAN+rVV10 is typically 20 to 30% too narrow, by our tests."], "caution": "Some of these results are doubtful; see the notes after them.", "structure": {"cell": {"a": 10.192, "b": 5.347, "c": 8.355, "beta": 100.76}, "sites": [["Li", "4e", 0.014, 0.1144, 0.147], ["H", "4e", 0.2732, 0.1774, 0.208], ["H", "4e", 0.2979, 0.6449, 0.4416], ["H", "4e", 0.497, 0.0545, 0.1673], ["C", "4e", 0.1401, 0.611, 0.1127], ["C", "4e", 0.2713, 0.5258, 0.0759], ["C", "4e", 0.3281, 0.2032, 0.6391], ["C", "4e", 0.3415, 0.6792, 0.9892], ["C", "4e", 0.4533, 0.2288, 0.1177], ["C", "4e", 0.4711, 0.6146, 0.9668], ["O", "4e", 0.0776, 0.0351, 0.6913], ["O", "4e", 0.1005, 0.6716, 0.5683]], "relaxed_in": "r²SCAN+rVV10", "starting_structure": "a measured one from the Crystallography Open Database"}, "values": {"stable_charges": null, "transition_levels": null}, "ground_state": {"method": "r²SCAN+rVV10", "program": "our DFT code", "energy_above_hull_meV_per_atom": 140, "magnetic_order": "none"}, "notes_on_the_results": {"notes": ["VASP then ran HSE06 on two of the defect's structures and on the perfect cell, with the atoms held. Those are the states that were stable in r²SCAN or might become so, and the hybrid hasn't tested any other charge. The valence-band top is the perfect cell's highest level, moved by r²SCAN's step from its k-point to the true top, and the gap of 3.3 eV is HSE06's by our DFT code.", "Its levels in HSE06 aren't settled, since not every run finished soundly.", "Counting from the valence-band top, the study from r²SCAN+rVV10's energies, in the same gap, has no level in the gap.", "These further numbers aren't settled. HSE06 has only a state at a charge of 0, and so no level.", "The remaining notes are on the crystal's structure and ground state.", "Its volume ends 5% smaller than in the measured structure from which it began."], "on_the_method": {"known_error": "This sort of defect wasn't checked systematically, but donors' levels deeper than 0.1 eV were 0.3 eV from measured ones on average, and anion vacancies' 0.5 eV."}}, "run_times": {"this_property": ["Our DFT code, r²SCAN single point, 2 runs (48 atoms): 7 s (24 k-points) and 11 s (96 k-points) on 16 vCPUs (AMD EPYC).", "Our DFT code, r²SCAN single point with band energies, 3 runs (48 atoms, 24 k-points): from 14 s (bands at 48 k-points) to 15 s (bands at 74 k-points) on 16 vCPUs (AMD EPYC), summing to 43 s.", "Our DFT code, HSE06 single point with band energies (48 atoms, 30 k-points, bands at 3 k-points): 6.1 min on 16 vCPUs (Intel Xeon).", "Our DFT code, r²SCAN single point with band energies (48 atoms, 50 k-points, bands at 4 k-points): 14 s on 16 vCPUs (Intel Xeon).", "Our DFT code, r²SCAN DFPT Γ-point phonons, permittivity and Born charges with their ground state (48 atoms, 36 k-points, further k-points of its own for the field's response): 3.9 min on 16 vCPUs (Intel Xeon).", "pydefect, finite-size charge corrections, 12 runs: 2 to 4 s each on 4 vCPUs (AMD EPYC), summing to 41 s.", "Its runs, timed or not, include those on the perfect crystal, and the semilocal search for the defect's structures."]}}